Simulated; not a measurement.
{"material": "MgIr₂ on 4H-SiC(000-1)", "family": "contacts to silicon carbide", "design": {"semiconductor": "4H-SiC", "face": "(000-1)", "contact": "MgIr2"}, "name": "MgIr₂ on 4H-SiC(000-1)", "semiconductor": "4H-SiC", "semiconductor_face": "(000-1)", "contact": "MgIr2", "contact_structure": "relaxed from COD 7222586", "contact_space_group": "P6_3/mmc", "spin": "none, so any magnetic order is left out", "terminating_element": null, "segregated_element": null, "method": "Periodic cells of alternating semiconductor and contact, each with two interfaces and its own orientation of the contact, which takes the strain. The learned potential PET-MAD chose each cell's endings and arrangement. Our DFT code then relaxed all but the semiconductor's middle in r²SCAN (PAW, 480 eV). A barrier joins r²SCAN's Fermi level to the bulk's HSE06 band edges through the electrostatic potential in that middle, with spin–orbit coupling in the valence edge. It is the named face's, and the interface energy is the mean of that face's and the opposite one's. The interface energy is against the bulk semiconductor and the strained contact, whose strain energy is the learned potential's, at the chemical potentials given, which are in the middle of any range that is left free, and against the pure element for any added atoms. That with no reservoir has each cell at the potentials that favour it least, of those that the two crystals allow. A relaxation has settled once its forces are under 0.12 eV/Å and the next step promises under 0.03 eV, or once they are under 0.35 eV/Å and two steps have gained under 0.03 eV.", "check_against_measurements": {"summary": "This method failed its comparison with measurements on such contacts. Against 8 published barriers of cleanly laid or reacted contacts on bare 6H-SiC, it was 0.39 eV off (root mean square), and 0.18 eV too high on average. Seven more, on oxygen-covered 3C-SiC, were 0.71 eV too low. Over all 15, the difference between two contacts was 0.51 eV off, which is worse than the 0.41 eV of predicting none, and had the right sign in only 12 of 23 pairs that differ by 0.2 eV or more. Most compounds, and interface energies, are unchecked. The calculated gaps are 0.11 to 0.14 eV under the measured ones in Hara's thesis (Kyoto University). So these values are this method's, and aren't known to be a real contact's.", "properties": {}}, "notes": ["with one cell, the barrier is that of the arrangement found, and another search could give a different one", "on this polar face the barrier is rough, as the potential's slope in the semiconductor's middle is followed in a straight line to the face", "every interface is clean and at 0 K; the search lets the outer 3 to 4 Å of each crystal mix, which for a reactive metal can take up most or all of the contact, as that may be only 11 Å thick", "the search is short and can miss the lowest arrangement, and the barriers have no image lowering or band bending", "the k-mesh is shifted to leave out the zone's centre, so states at a band's very edge aren't sampled; a negative barrier means that the Fermi level lies in the band, and its size is rough", "VASP supplied the band edges' small steps from the k-mesh to the true extrema, and the spin–orbit shift", "the search could add or remove outer atoms, so the element that meets the contact needn't be the one that usually ends this face"], "electron_barrier_eV": 1.03, "hole_barrier_eV": 2.11, "hse06_band_gap_eV": 3.14, "interface_energy_J_per_m2": 0.88, "interface_energy_with_no_reservoir_J_per_m2": 1.22, "values_are": "means over the cells", "cells_without_a_result": 0, "barrier_standard_error_eV": 0.27, "barrier_standard_error_is": "from the 0.27 eV by which such a contact's cells usually scatter", "chemical_potentials_against_the_elements_eV": {"Si": -0.36, "C": -0.36, "Mg": -0.48, "Ir": -0.24}, "cells": [{"contact_face": "(0001)", "contact_strains_percent": [3.2, 3.2], "area_angstrom2": 24.6, "formula": "C24Ir16Mg8Si27", "electron_barrier_eV": 1.03, "hole_barrier_eV": 2.11, "interface_energy_J_per_m2": 0.88, "rough_electron_barrier_at_the_opposite_face_eV": 1.63, "k_mesh": [6, 6, 1], "largest_force_eV_per_angstrom": 0.067, "relaxation_settled": true, "thickest_mixed_layer_angstrom": 0.0, "contact_atoms": 24, "contact_atoms_over_3.6_angstrom_from_the_semiconductors": 17, "structure_from_the_learned_potential": {"lattice_angstrom": [[4.614, 2.664, 0.0], [-4.614, 2.664, 0.0], [1.538, 0.882, 38.194]], "species": ["Ir", "Ir", "Ir", "Mg", "Ir", "Mg", "Si", "Si", "Si", "C", "C", "C", "Si", "Si", "Si", "C", "C", "C", "Si", "Si", "Si", "C", "C", "C", "Si", "Si", "Si", "C", "C", "C", "Si", "Si", "Si", "C", "C", "C", "Si", "Si", "Si", "C", "C", "C", "Si", "Si", "Si", "C", "C", "C", "Si", "Si", "Si", "C", "C", "C", "Si", "Si", "Si", "Ir", "Ir", "Ir", "Mg", "Ir", "Mg", "Ir", "Ir", "Ir", "Mg", "Ir", "Mg", "Ir", "Ir", "Ir", "Mg", "Ir", "Mg"], "cartesian_positions_angstrom": [[0.782, 2.174, -14.676], [-1.592, 3.573, -14.667], [-3.813, 2.262, -14.665], [3.071, 3.564, -13.288], [-0.002, 3.552, -12.439], [1.536, 0.897, -12.413], [-0.048, 5.156, -10.454], [-1.361, 2.71, -10.455], [1.413, 2.794, -10.453], [-3.075, 3.553, -9.968], [3.076, 3.554, -9.884], [0.001, 3.554, -9.532], [-3.077, 3.554, -7.949], [-1.537, 0.89, -7.923], [0.0, 3.554, -7.74], [0.003, 1.745, -7.257], [3.044, 1.791, -7.258], [-3.049, 1.798, -7.257], [0.002, 1.76, -5.354], [1.554, 4.453, -5.354], [-1.555, 4.449, -5.355], [1.538, 0.889, -4.714], [-1.537, 0.889, -4.718], [0.0, 3.554, -4.742], [1.538, 0.888, -2.832], [-1.538, 0.888, -2.832], [0.0, 3.552, -2.832], [-1.538, 2.664, -2.209], [0.0, 0.0, -2.209], [1.538, 2.664, -2.209], [-1.538, 2.664, -0.315], [0.0, 0.0, -0.315], [1.538, 2.664, -0.315], [1.538, 0.888, 0.315], [-1.538, 0.888, 0.315], [0.0, 3.552, 0.315], [1.538, 0.888, 2.203], [-1.538, 0.888, 2.203], [0.0, 3.552, 2.203], [0.0, 1.776, 2.826], [1.538, 4.44, 2.826], [-1.538, 4.44, 2.826], [-0.0, 1.776, 4.715], [1.538, 4.439, 4.716], [-1.538, 4.439, 4.721], [1.534, 0.886, 5.356], [-1.537, 0.891, 5.356], [0.003, 3.548, 5.356], [-1.537, 0.892, 7.24], [1.53, 0.883, 7.24], [0.005, 3.544, 7.24], [1.55, 2.66, 7.869], [-1.543, 2.672, 7.869], [-0.007, 5.316, 7.869], [-1.547, 3.011, 9.726], [1.848, 2.496, 9.727], [-0.297, 5.142, 9.728], [1.164, 0.67, 11.242], [0.375, 3.332, 11.245], [-1.543, 1.318, 11.247], [-1.536, 4.436, 12.965], [1.535, 4.433, 13.392], [-0.002, 1.774, 13.81], [2.339, 3.041, 15.438], [-2.282, 3.169, 15.437], [-0.082, 4.43, 15.442], [-0.006, 1.77, 16.863], [-3.081, 1.776, 17.456], [3.072, 1.776, 18.002], [-1.463, 1.775, 19.474], [0.726, 0.513, 19.474], [0.724, 3.043, 19.476], [3.072, 1.774, 20.963], [1.538, 4.436, 21.509], [-0.001, 1.776, 22.022]]}, "structure_relaxed_in_r2scan": {"lattice_angstrom": [[4.614, 2.664, 0.0], [-4.614, 2.664, 0.0], [1.532, 0.885, 38.261]], "species": ["Ir", "Ir", "Ir", "Mg", "Ir", "Mg", "Si", "Si", "Si", "C", "C", "C", "Si", "Si", "Si", "C", "C", "C", "Si", "Si", "Si", "C", "C", "C", "Si", "Si", "Si", "C", "C", "C", "Si", "Si", "Si", "C", "C", "C", "Si", "Si", "Si", "C", "C", "C", "Si", "Si", "Si", "C", "C", "C", "Si", "Si", "Si", "C", "C", "C", "Si", "Si", "Si", "Ir", "Ir", "Ir", "Mg", "Ir", "Mg", "Ir", "Ir", "Ir", "Mg", "Ir", "Mg", "Ir", "Ir", "Ir", "Mg", "Ir", "Mg"], "cartesian_positions_angstrom": [[0.742, 2.151, -14.674], [-1.579, 3.6, -14.674], [-3.779, 2.245, -14.678], [3.067, 3.55, -13.292], [-0.003, 3.552, -12.445], [1.534, 0.887, -12.39], [-0.057, 5.15, -10.447], [-1.358, 2.704, -10.447], [1.412, 2.803, -10.448], [-3.077, 3.553, -9.96], [3.075, 3.552, -9.864], [-0.001, 3.552, -9.514], [-3.076, 3.552, -7.952], [-1.538, 0.888, -7.922], [-0.0, 3.552, -7.736], [0.004, 1.745, -7.246], [3.046, 1.788, -7.246], [-3.051, 1.796, -7.246], [0.002, 1.755, -5.353], [1.554, 4.452, -5.354], [-1.557, 4.448, -5.354], [1.538, 0.888, -4.707], [-1.539, 0.888, -4.712], [-0.001, 3.551, -4.738], [1.538, 0.888, -2.832], [-1.538, 0.888, -2.832], [0.0, 3.552, -2.832], [-1.538, 2.664, -2.209], [0.0, 0.0, -2.209], [1.538, 2.664, -2.209], [-1.538, 2.664, -0.315], [0.0, 0.0, -0.315], [1.538, 2.664, -0.315], [1.538, 0.888, 0.315], [-1.538, 0.888, 0.315], [0.0, 3.552, 0.315], [1.538, 0.888, 2.203], [-1.538, 0.888, 2.203], [0.0, 3.552, 2.203], [0.0, 1.776, 2.826], [1.538, 4.44, 2.826], [-1.538, 4.44, 2.826], [-0.0, 1.774, 4.715], [1.538, 4.438, 4.717], [-1.538, 4.438, 4.722], [1.533, 0.885, 5.353], [-1.537, 0.891, 5.353], [0.003, 3.546, 5.353], [-1.539, 0.892, 7.238], [1.531, 0.884, 7.238], [0.003, 3.545, 7.238], [1.547, 2.662, 7.866], [-1.545, 2.671, 7.867], [-0.007, 5.316, 7.864], [-1.571, 3.038, 9.726], [1.876, 2.5, 9.726], [-0.312, 5.113, 9.723], [1.124, 0.658, 11.222], [0.404, 3.314, 11.223], [-1.527, 1.362, 11.233], [-1.544, 4.431, 12.946], [1.539, 4.439, 13.318], [-0.006, 1.767, 13.852], [2.342, 3.052, 15.374], [-2.311, 3.16, 15.378], [-0.059, 4.403, 15.372], [-0.005, 1.768, 16.874], [-3.077, 1.77, 17.441], [3.085, 1.772, 17.993], [-1.483, 1.769, 19.484], [0.756, 0.505, 19.482], [0.743, 3.05, 19.487], [3.08, 1.773, 20.977], [1.532, 4.429, 21.555], [-0.004, 1.769, 22.046]]}}], "notes_on_the_results": {"notes": ["the search could add or remove atoms at the chemical potentials given, as if from a reservoir, and the interface energy includes what that gained; had the two crystals been their only source, with pure elements left over, the same cells would give 1.22 J/m², or less if those elements reacted in turn"]}, "run_times": ["structure search with the learned potential PET-MAD (75 atoms): 384 s on 16 vCPUs (Intel Xeon).", "r²SCAN relaxation in our DFT code (75 atoms): 81 s on 16 vCPUs (AMD EPYC).", "r²SCAN single point in our DFT code (75 atoms): 162 s on 16 vCPUs (AMD EPYC)."]}